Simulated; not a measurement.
{"formula": "La3Ga2", "space_group": "P4/mbm", "property": "orbital make-up of the electronic states", "method": {"name": "r²SCAN, with Löwdin's projections of the states", "program": "our DFT code", "known_error": "In our tests on 61 crystals, our DFT code and VASP agreed within 0.05 eV on a centre and 1 point on a share nine times in ten, but another choice of orbitals often changes a share by 10 to 60% of itself, and typically moves a centre by 0.1 eV, or by 0.3 for an early metal's d and 0.7 for a metal's p."}, "notes": ["Our DFT code projects the states on free atoms' orbitals, made orthogonal by Löwdin's method, and our own script averages over energy, so counts and shares are approximate.", "A shell's centre is the mean energy of the middle 80% of its filled states, over all its element's atoms, and its marks are the means around their 10% and 90% points. Its count includes its share of the bonds, so a formally empty shell has one too.", "Energies are from the Fermi level, and states are counted down to −12 eV, or −17 for La 5d, Ga 4s and Ga 4p. A shell may have gaps between its marks, so its centre is a mean and needn't be a level. Weight in a distant band can pull a mark far out, and the centre too.", "Densities of states are of both spins, and are converged to about 5%, except beside narrow peaks and in dips. Those at the Fermi level are averaged over about 0.1 eV, so beside a steep edge they take in its tail.", "The rest of the states lies in shells that aren't named, such as most elements' outer s, or in no orbital, as between the atoms. Most metals' empty p shells aren't projected on, so their neighbours' counts and shares take in part of that weight.", "The d shell of La is wide enough to take in part of the neighbours' states, so its weight in the filled states and at the Fermi level can be too high.", "The f shell of La is empty in the free atom, so its count is mixed in from other states, and its weight in the filled states and at the Fermi level depends much on the projection."], "caution": "The crystal's structure or ground state is in some doubt; see the notes after the results.", "values": {"filled_shells": {"La 5d": {"electrons_per_atom": 2.1, "centre_eV": -1.2, "lower_mark_eV": -4.6, "upper_mark_eV": -0.2}, "La 4f": {"electrons_per_atom": 0.1, "centre_eV": -0.73, "lower_mark_eV": -3.0, "upper_mark_eV": -0.1}, "Ga 4s": {"electrons_per_atom": 1.2, "centre_eV": -5.78, "lower_mark_eV": -7.0, "upper_mark_eV": -3.9}, "Ga 4p": {"electrons_per_atom": 2.2, "centre_eV": -1.24, "lower_mark_eV": -3.8, "upper_mark_eV": -0.3}}, "states_at_the_fermi_level_per_eV_per_atom": 0.93, "mean_states_per_eV_per_atom_in_ranges_from_the_fermi_level": {"−1.5 to 0 eV": 1.12, "−0.3 to 0 eV": 1.13, "0 to 0.3 eV": 0.8, "0 to 1.5 eV": 1.01}, "shares_at_the_fermi_level_percent": {"La 5d": 61, "Ga 4p": 24, "La 4f": 6, "Ga 4s": 1, "the rest": 8}, "states_at_the_fermi_level_per_eV_per_atom_of_its_element": {"La 5d": 0.95, "La 4f": 0.092, "Ga 4s": 0.016, "Ga 4p": 0.57}}, "structure": {"cell": {"a": 7.966, "c": 4.71}, "sites": [["La", "2a", 0, 0, 0], ["La", "4h", 0.1729, 0.6729, 0.5], ["Ga", "4g", 0.3856, 0.8856, 0]], "relaxed_in": "r²SCAN", "starting_structure": "a calculated one from the Alexandria database"}, "ground_state": {"method": "r²SCAN", "program": "our DFT code", "energy_above_hull_meV_per_atom": 25, "magnetic_order": "none"}, "notes_on_the_results": {"notes": ["Within 1.5 eV of the Fermi level the density of states, per eV and atom and averaged over about 0.1 eV, is highest (2.02) at +0.70 eV. It stays above half of that from +0.48 to +0.93 eV. Within 1.5 eV of the Fermi level it is lowest (0.53) at +1.30 eV.", "The remaining notes are on the crystal's structure and ground state.", "Another structure of this formula, one built by analogy with a form of Eu₃Ga₂, in space group C2/c, lies 24 meV per atom below the crystal."]}, "run_times": {"this_property": ["Our DFT code, r²SCAN single point with density of states (10 atoms, 200 k-points, 1,134-point k-mesh for the density of states): 49 s on 16 vCPUs (Intel Xeon)."]}}